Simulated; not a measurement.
{"formula": "Sr3In", "space_group": "Immm", "property": "magnetic ground state among collinear orders", "method": {"name": "r²SCAN", "program": "dft", "known_error": "On metals with no moment on V to Ni or in an f shell in our tests, it told rightly whether a magnet has a net moment or is an antiferromagnet in 4 of 7, gave moments to 7 of 18 that have no magnetic order, and made weak magnets' moments several times too large. Its competing phases and elements may have used any of our builds. Put on one zero, their energies agreed within 0.13 meV per atom in nine of ten, but about one magnetic run in fifty ended in another state."}, "notes": ["The moments are spins alone, and a site's is that within a sphere whose radius is about 0.4 of its atom's shortest bond.", "A label such as Sr1 counts that element's sites, in the structure's order.", "The polarisation is averaged over about 0.1 eV."], "caution": "Some of these results are doubtful; see the notes after them.", "values": {"magnetic_order": "ferromagnetic", "kind_of_order_is_decided_in_this_method": false, "net_moment_μB_per_formula_unit": 1.3, "magnetisation_T": 0.087, "site_moments_μB": {"Sr1": 0.11, "Sr2": 0.13}, "spin_polarisation_at_fermi_level_percent": 23, "list_of_orders": [{"order": "parallel spins", "energy_meV_per_magnetic_atom": 0}, {"order": "no moments", "energy_meV_per_magnetic_atom": 34}]}, "structure": {"cell": {"a": 4.282, "b": 6.164, "c": 13.224}, "sites": [["Sr", "2a", 0, 0, 0], ["Sr", "4j", 0.5, 0, 0.299], ["In", "2c", 0.5, 0.5, 0]], "relaxed_in": "r²SCAN", "starting_structure": "a calculated one from the Alexandria database"}, "ground_state": {"method": "r²SCAN", "program": "dft", "energy_above_hull_meV_per_atom": 93}, "notes_on_the_results": {"notes": ["A rougher run with slight opposed spins ended close enough in energy to parallel spins that those may not be the lowest, so the kind of order isn't decided.", "By their coarse meshes of k-points, the list's energies can be several meV off.", "DFT often gives a metal weak moments that the real one lacks, so this one's may not be real.", "This is the lowest state found from seven collinear starts. The list's distances and energies, per Sr, are from rougher runs with fewer k-points, on the structure relaxed from parallel spins. With the two compared states relaxed and with the full k-points, the best other state lies 31 meV per Sr higher. Most of the moment lies outside the spheres of the atoms that count as magnetic, so these energies aren't couplings between those atoms' spins. One rougher run, whose opposed spins are slight within the atomic spheres, ended 7.0 meV per Sr above parallel spins, and isn't counted among the other states. So parallel spins may lead by less or not at all."]}}